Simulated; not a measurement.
{"formula": "Mg6Pd10Cu", "space_group": "P-31m", "property": "plasma frequency and Fermi velocity", "method": {"name": "r²SCAN", "program": "The DFT code and BoltzTraP2 26.3.1", "known_error": "In our tests on 28 metals, its plasma frequencies missed the measured ones by 13% in the median and were mostly too high, most of all in the magnets Fe and FeSn, at 1.7 and 2.6 times the measured."}, "notes": ["BoltzTraP2 interpolated the bands from 256 irreducible k-points. The sums over the Fermi surface are at 300 K, without spin–orbit coupling. The plasma frequency is Drude's, unscreened. All electrons are taken to have one mean free path λ, which isn't calculated. Correlations that make electrons heavier are left out."], "structure": {"cell": {"a": 7.516, "c": 5.388}, "sites": [["Mg", "6k", 0.3769, 0, 0.2184], ["Pd", "2c", "1/3", "2/3", 0], ["Pd", "2d", "1/3", "2/3", 0.5], ["Pd", "6k", 0.2744, 0, 0.698], ["Cu", "1a", 0, 0, 0]], "relaxed_in": "r²SCAN", "starting_structure": "a calculated one from the Alexandria database"}, "values": {"plasma_frequency_eV": 4.81, "rms_fermi_velocity_1e5_m_per_s": 6.62, "resistivity_times_mean_free_path_1e-16_ohm_m2": 15.7, "lowest_plasma_frequency_eV": 4.48, "highest_plasma_frequency_eV": 4.96, "resistivity_times_mean_free_path_along_best_axis_1e-16_ohm_m2": 15.2, "resistivity_times_mean_free_path_along_worst_axis_1e-16_ohm_m2": 17.0}, "ground_state": {"method": "r²SCAN", "program": "dft", "energy_above_hull_meV_per_atom": 104, "magnetic_order": "none"}, "notes_on_the_results": {"notes": ["The plasma frequency is 4.96 eV in the ab plane and 4.48 along c, with a root mean square of 4.81. On their own k-mesh, these sums have 0.31 states per eV and atom at the Fermi level.", "The resistivity times λ is 15.2 × 10⁻¹⁶ Ω m² in the ab plane and 17.0 along c, with a harmonic mean of 15.7."]}, "run_times": {"this_property": ["r²SCAN single point with band energies, 5 runs (17 atoms, 162 k-points): from 7 s (bands at 44 k-points) to 83 s (bands at 320 k-points) on 16 vCPUs, summing to 3.8 min.", "BoltzTraP2, band interpolation and Boltzmann transport, 3 runs (17 atoms): from 5 s (6 bands, 44 irreducible k-points) to 8 s (9 bands, 108 irreducible k-points) on 4 vCPUs (AMD EPYC), summing to 19 s.", "Together these used 63 vCPU-minutes."]}}